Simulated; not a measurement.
{"formula": "Y2Pd4Zn3", "space_group": "Cmce", "property": "Bader charges", "method": {"name": "r²SCAN, with Bader's analysis of the density", "program": "our DFT code", "known_error": "In our tests on over 100 crystals, our DFT code's and VASP's mean charges of an element differed by 0.01 e in the median, and by about 0.3 e at most, in perchlorates, where our DFT code's match a calculation with all the electrons."}, "notes": ["Sites are numbered by element in the order of the structure's list, and are given only where an element's atoms differ by 0.05 e or more.", "A Bader charge is not an oxidation state: in a salt it's usually smaller, and in an alloy it also counts how the atoms share the space.", "Our own script averages the atoms' charges, and gives any maximum of the density on a bond between two like atoms of a non-metal or metalloid to those atoms.", "Electrons between the atoms, as in an electride, count as an atom's unless the density has a maximum there."], "values": {"mean_charges_e": {"Y": 1.74, "Pd": -0.95, "Zn": 0.1}, "charges_of_unlike_sites_e": {"Pd1": -0.9, "Pd2": -0.99, "Zn1": 0.14, "Zn2": 0.08}, "mean_basin_volumes_Å3": {"Y": 15.3, "Pd": 21.3, "Zn": 14.0}}, "structure": {"cell": {"a": 5.547, "b": 15.077, "c": 7.55}, "sites": [["Y", "8f", 0, 0.1133, 0.4187], ["Pd", "8e", 0.25, 0.4418, 0.25], ["Pd", "8f", 0, 0.178, 0.0232], ["Zn", "4a", 0, 0, 0], ["Zn", "8e", 0.25, 0.2727, 0.25]], "relaxed_in": "r²SCAN", "starting_structure": "a calculated one from the Open Quantum Materials Database"}, "ground_state": {"method": "r²SCAN", "program": "our DFT code", "energy_above_hull_meV_per_atom": 10, "magnetic_order": "none"}, "run_times": {"this_property": ["Our DFT code, r²SCAN single point with Bader charges (18 atoms, 320 k-points): 42 s on 16 vCPUs (Intel Xeon)."]}}